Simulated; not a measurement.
{"formula": "Sr6In2ON", "space_group": "Fm-3m", "property": "a calculation that gave no result", "of": {"calculation": "magnetocrystalline anisotropy", "settings": {"functional": "r2SCAN", "self-consistent": false}}, "method": {"name": "magnetocrystalline anisotropy, for the crystal as relaxed in r²SCAN+rVV10", "program": "dft"}, "notes": ["The remaining notes are on the crystal's structure and ground state.", "r²SCAN+rVV10 can choose the wrong magnetic order, or give one to a crystal that really has none."], "caution": "The crystal's structure or ground state is in some doubt; see the notes after the results.", "structure": {"cell": {"a": 10.435}, "sites": [["Sr", "24e", 0.252, 0, 0], ["In", "8c", 0.25, 0.25, 0.25], ["O", "4a", 0, 0, 0], ["N", "4b", 0.5, 0.5, 0.5]], "relaxed_in": "r²SCAN+rVV10", "starting_structure": "a calculated one from the Alexandria database"}, "ground_state": {"method": "r²SCAN+rVV10", "program": "dft", "energy_above_hull_meV_per_atom": 0, "magnetic_order": "antiferromagnetic"}, "notes_on_the_results": {"notes": ["The anisotropy is not settled, since the spins' response to spin–orbit coupling could not be solved in second variation. Self-consistent runs, which don't need that response, weren't made.", "The remaining notes are on the crystal's structure and ground state.", "In its magnetic order, a distortion strains the crystal by up to 0.4% and shifts atoms by up to 0.03 Å, which is averaged out in the structure that is given.", "In r²SCAN+rVV10, a gap as narrow as this crystal's is often half the real one, or less."]}, "run_times": {"this_calculation": ["r²SCAN single point with force-theorem magnetic anisotropy, stopped by an error (20 atoms, 32 k-points, spin-polarised): 60 s on 16 vCPUs (AMD EPYC).", "r²SCAN single point (20 atoms, 32 k-points, spin-polarised): 22 s on 4 vCPUs (AMD EPYC).", "pymatgen, Ewald sums of magnetic dipoles: 1 s on 4 vCPUs (Intel Xeon).", "Together these used 18 vCPU-minutes."]}}